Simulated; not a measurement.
{"subject": "Diffusion of one Ti adatom on monolayer WSe₂ under 3% of biaxial tension", "series": ["Adatoms on monolayer WSe₂ under 3% of biaxial tension, in which the adatom changes", "Ti adatoms on monolayer WSe₂, under strain, in which the biaxial strain changes"], "substrate": "The cell has W₁₆Se₃₂ and one adatom, in 13.59 × 13.59 Å at 60°, and is 18.8 Å high. The sheet is free-standing, with no atom held, and its unstrained r²SCAN+rVV10 lattice constant is 3.299 Å. The clean slab was relaxed in each semilocal method, also from one random shake, which found nothing lower by over 0.02 eV.", "method": {"r²SCAN+rVV10": "Plane-wave PAW in the DFT code, with a cutoff of 450 eV (the middle of a smooth one), 2 × 2 k-points centred on Γ, Gaussian smearing of 0.01 eV extrapolated to zero, and a dipole correction. Spin is collinear, with a free moment. Each site and saddle is converged to 0.03 eV/Å on DFT's own forces, and each saddle's DFT curvature along its path is negative or nearly zero, unless a doubt says otherwise. Forces had an SCF tolerance of 1e-6 eV an atom, which is looser than the default. Each energy had the default, and the program's search for lower electronic states.", "rev-vdW-DF2": "Converged in the same way at its own lattice constant (+0.2%), with a cutoff of 420 eV. Its points began at r²SCAN+rVV10's, and it had no search of its own for other sites or paths.", "PBEsol": "Converged in the same way at its own lattice constant (-0.9%), with a cutoff of 420 eV. Its points began at r²SCAN+rVV10's, and it had no search of its own for other sites or paths.", "HSE06+D3(BJ)": "Single points on r²SCAN+rVV10's structures, at 420 eV, with the search for lower electronic states. D3 has its published weights, under which its coefficients can jump along a path, so the barriers are HSE06's without it. Only each route's highest saddle was repeated.", "search": "The learned potential PET-MAD-S v1.6.0 and then PET-OMat-S v1.0.0, corrected to this case's 45 r²SCAN+rVV10 points, proposed the structures. From 7 unlike places it found 2 sites and traced 2 paths between sites. Exchange with the surface's atoms isn't covered. Every energy here is DFT's, but which sites a saddle joins, and the stability of each point in other directions, rest on that corrected potential.", "left_out": "The energies have no zero-point or thermal part, and no spin–orbit coupling. The cell is neutral, and the surface has no defects but those named."}, "known_errors": ["Against 87 measured barriers on flat faces, mostly of metals, r²SCAN+rVV10's median error is 26% (0.08 eV), more often too high than too low, which misses our mark of 20%. Between cases that share an adatom or a substrate and differ by over 0.1 eV, it has the right order in 169 of 186 pairs, with a mean error of 47% of the mean difference. The measurements have errors too, and those of different laboratories sometimes differ severalfold. Only 9 of them aren't on metals (Ge(001), Si(001), TiO2(110), graphene), and there the median error is 31% (0.09 eV), or 26% in PBEsol.", "Against 26 measured adsorption energies of metal atoms, nearly all on metals, r²SCAN+rVV10's median error is 26% (0.53 eV; always guessing the measured median gives 15%), and it binds too strongly in 21. That misses our mark of 10%.", "A harder search from other starts, begun on another potential, was made for 10 random cases of this sort. It changed 1 of 8 barriers by over 0.03 eV (+0.03 eV), and 1 more had a value in only one of the searches. Rearranged structures are only met by chance, and it met one over 0.1 eV below the usual search's lowest in none of those cases. In one its lowest site was 0.4 eV (15%) higher.", "In 5 random cases on sheets, a wider cell changed barriers by a mean of 0.01 eV (2% of their mean size) and at most 0.02 eV, and adsorption energies by a mean of 0.03 eV (1% of their mean size) and at most 0.08 eV. In 1 case the larger cell gave no barrier."], "meanings": "An adsorption energy is from the clean slab and the free atom, and is negative where the atom binds. A barrier for hopping is the highest saddle on the lowest route that was found from the adatom's lowest site to a copy of it, less that site's energy. A structure counts as rearranged, and not as a site, if an atom of the slab has left its place, or if the adatom lies over 2 Å below where it would touch the slab from above (by covalent radii).", "energies_eV": {"barrier for hopping, in the easiest direction": {"r²SCAN+rVV10": 0.41, "HSE06": 0.419}, "adsorption energy": {"r²SCAN+rVV10": -1.694, "HSE06+D3(BJ)": -1.748}}, "agreement_between_methods": ["The barrier for hopping spans 0.273 eV among these 4 methods, or 54% of their mean size.", "The adsorption energy spans 0.549 eV among these 4 methods, or 29% of their mean size.", "They agree on the sign of each energy that more than one of them gives."], "rates_per_second": {"about": "At 25, 100, 250 and 400 °C, for crossing one copy of that saddle from the site that its barrier counts from, by transition-state theory with no tunnelling or recrossing. Every method takes r²SCAN+rVV10's prefactors, which treat the adatom alone, on a held slab, as a quantum harmonic oscillator. The prefactors haven't been checked against measurements, and an error of 0.1 eV in a barrier changes a rate 49-fold at 25 °C and 5.6-fold at 400 °C.", "hopping, in the easiest direction": {"prefactor": "1.2e13, 1.2e13, 1.2e13, 1.2e13 (from vibrations of 4.2, 4.6 and 5.0 THz at the site, and 2.1 and 3.9 THz across the saddle)", "r²SCAN+rVV10": "1.5e6, 3.5e7, 1.3e9, 1.0e10", "rev-vdW-DF2": "2.3e4, 1.3e6, 1.3e8, 1.6e9", "PBEsol": "3.5e1, 7.3e3, 3.2e6, 9.2e7", "HSE06": "1.0e6, 2.7e7, 1.1e9, 8.7e9", "fastest_over_slowest": "4.1e4, 4.9e3, 4.3e2, 1.1e2"}}, "routes_in_r²SCAN+rVV10": {"barrier for hopping, in the easiest direction": "Routes of this height span the whole plane. On the corrected potential one of them has 2 moves, of 2.0 and 2.0 Å, and advances by (3.4, 0.0) Å."}, "sites_and_saddles_in_r²SCAN+rVV10": {"lowest site": {"place": "the site above W", "nearest_neighbours_A": "1 Se at 2.51, 1 Se at 2.55, 1 Se at 2.57, 1 W at 3.13", "height_over_the_clean_slab's_outermost_atom_A": 1.56, "most_displaced_atom_of_the_slab": "Se, by 0.13 Å", "adatom's_Bader_charge_e": 0.95, "adatom's_Hirshfeld_moment_muB": 2.42, "cell's_moment_muB": 4.0, "highest_filled_and_lowest_empty_level_at_the_sampled_k_points_from_the_vacuum_eV": {"r²SCAN+rVV10": [-3.63, -3.44], "HSE06+D3(BJ)": [-3.54, -3.16]}, "atoms_around_the_adatom_A": "Ti 0.00 0.00 0.00; Se 1.75 0.99 -1.50; Se -1.81 0.94 -1.53; Se -0.07 -2.06 -1.53; W -0.03 -0.03 -3.13; Se -0.05 3.89 -1.54; Se 3.37 -2.02 -1.54"}, "saddle of the hop": {"energy_over_the_lowest_site_eV": 0.41, "place": "0.4 Å from a hexagon's centre", "nearest_neighbours_A": "1 Se at 2.57, 1 Se at 2.71, 1 Se at 2.98", "height_over_the_clean_slab's_outermost_atom_A": 1.92, "most_displaced_atom_of_the_slab": "Se, by 0.05 Å", "adatom's_Bader_charge_e": 0.69, "adatom's_Hirshfeld_moment_muB": 2.88, "cell's_moment_muB": 4.0, "highest_filled_and_lowest_empty_level_at_the_sampled_k_points_from_the_vacuum_eV": {"r²SCAN+rVV10": [-3.87, -3.68], "HSE06+D3(BJ)": [-3.7, -3.43]}, "adatom's_rough_share_of_the_motion_along_the_path": 0.68, "atoms_around_the_adatom_A": "Ti 0.00 0.00 0.00; Se 1.62 -0.59 -1.91; Se -1.85 -0.59 -1.89; Se -0.11 2.31 -1.89; W -0.11 -1.59 -3.52; Se -0.11 -3.55 -1.90; W 1.60 1.36 -3.55"}, "other site 1": {"energy_over_the_lowest_site_eV": 0.388, "place": "a hexagon's centre", "nearest_neighbours_A": "1 Se at 2.78, 1 Se at 2.79, 1 Se at 2.81", "height_over_the_clean_slab's_outermost_atom_A": 2.02, "most_displaced_atom_of_the_slab": "Se, by 0.03 Å", "adatom's_Bader_charge_e": 0.63, "adatom's_Hirshfeld_moment_muB": 2.98, "cell's_moment_muB": 4.0, "highest_filled_and_lowest_empty_level_at_the_sampled_k_points_from_the_vacuum_eV": {"r²SCAN+rVV10": [-3.79, -3.63]}, "atoms_around_the_adatom_A": "Ti 0.00 0.00 0.00; Se 1.66 -0.94 -2.02; Se -1.68 -0.94 -2.02; Se -0.01 1.95 -2.02; W -0.01 -1.95 -3.67; W 1.71 1.01 -3.67; W -1.72 1.01 -3.67"}}, "clean_surface": {"band_edges_on_a_Γ_centred_3x3_mesh_from_the_vacuum_eV": {"r²SCAN+rVV10": [-5.46, -4.14], "HSE06+D3(BJ)": [-5.61, -3.97]}, "the_same_at_the_k_points_of_the_adatom's_runs,_which_can_miss_the_edges": {"r²SCAN+rVV10": [-5.46, -3.9], "HSE06+D3(BJ)": [-5.64, -3.7]}}, "free_atom": {"moment_muB": {"r²SCAN+rVV10": 4.0, "rev-vdW-DF2": 3.5, "PBEsol": 4.0, "HSE06+D3(BJ)": 2.0}, "note": "Each is that method's lowest state, while the real atom has 2 unpaired electrons (by ASE's table)."}, "run_times": ["r²SCAN+rVV10 scan of a sheet's lattice constant in the DFT code (3 atoms): 15 s on 8 vCPUs (AMD EPYC).", "r²SCAN+rVV10 relaxation of a clean slab (48 atoms): 186 s on 16 vCPUs (AMD EPYC).", "search for sites and paths on the learned potential PET-MAD-S v1.6.0 (49 atoms): 74 s on 8 vCPUs (AMD EPYC).", "r²SCAN+rVV10 single points that steer the search in the DFT code, 5 runs (49 atoms): 13 to 24 s each on one H100.", "search for sites and paths on the learned potential PET-OMat-S v1.0.0, corrected to the DFT points so far, 5 runs (49 atoms): 85 to 159 s each on 8 vCPUs (AMD EPYC, Intel Xeon).", "r²SCAN+rVV10 points that settle a minimum, and its search for lower states, in the DFT code, 2 runs (49 atoms): 33 to 57 s each on one H100.", "r²SCAN+rVV10 points that settle a saddle, and its search for lower states, in the DFT code, 3 runs (49 atoms): 85 to 238 s each on one H100.", "r²SCAN+rVV10 single point of a clean slab, with the search for lower states, in the DFT code (48 atoms): 352 s on 16 vCPUs (Intel Xeon).", "r²SCAN+rVV10 states of a free atom in the DFT code (1 atoms): 146 s on 8 vCPUs (AMD EPYC).", "r²SCAN+rVV10 single point of a clean slab, for its band edges, in the DFT code (48 atoms): 9 s on one H200.", "r²SCAN+rVV10 single points for the adatom's vibrations in the DFT code, 2 runs (49 atoms): 29 to 30 s each on one H100.", "rev-vdW-DF2 scan of a sheet's lattice constant in the DFT code (3 atoms): 22 s on 8 vCPUs (AMD EPYC).", "rev-vdW-DF2 relaxation of a clean slab, 2 runs (48 atoms): 13 to 69 s each on 16 vCPUs (AMD EPYC).", "rev-vdW-DF2 single point of a clean slab, with the search for lower states, in the DFT code (48 atoms): 51 s on 16 vCPUs (AMD EPYC).", "rev-vdW-DF2 states of a free atom in the DFT code (1 atoms): 72 s on 8 vCPUs (AMD EPYC).", "rev-vdW-DF2 points that settle a minimum, and its search for lower states, in the DFT code (49 atoms): 53 s on one H100.", "rev-vdW-DF2 points that settle a saddle, and its search for lower states, in the DFT code (49 atoms): 99 s on one H100.", "PBEsol scan of a sheet's lattice constant in the DFT code (3 atoms): 18 s on 8 vCPUs (AMD EPYC).", "PBEsol relaxation of a clean slab, 2 runs (48 atoms): 8 to 54 s each on 16 vCPUs (AMD EPYC).", "PBEsol single point of a clean slab, with the search for lower states, in the DFT code (48 atoms): 47 s on 16 vCPUs (AMD EPYC).", "PBEsol states of a free atom in the DFT code (1 atoms): 24 s on 8 vCPUs (AMD EPYC).", "PBEsol points that settle a minimum, and its search for lower states, in the DFT code (49 atoms): 48 s on one H100.", "PBEsol points that settle a saddle, and its search for lower states, in the DFT code (49 atoms): 58 s on one H100.", "HSE06+D3(BJ) single point of a clean slab, with the search for lower states, in the DFT code (48 atoms): 40 s on one H200.", "HSE06+D3(BJ) states of a free atom in the DFT code (1 atoms): 34 s on 8 vCPUs (AMD EPYC).", "HSE06+D3(BJ) single point of a clean slab, for its band edges, in the DFT code (48 atoms): 11 s on one H200.", "HSE06+D3(BJ) single points, with the search for lower states, in the DFT code (49 atoms): 132 s on one H100."]}